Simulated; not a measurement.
{"formula": "CdZnGe2As4", "space_group": "I-4", "property": "spin–orbit splittings at the band edges", "method": {"name": "r²SCAN with spin–orbit coupling", "program": "dft", "known_error": "In our tests on 11 semiconductors with no atom heavier than tellurium, r²SCAN's split-off energies were typically 5% under the measured ones (in Carrier and Wei, arXiv:cond-mat/0403409), while its gaps are usually too narrow, and its spin splittings have had only one test against measurement (Sakano et al., arXiv:1205.3005)."}, "notes": ["The bands, and so the gap, were made self-consistent with spin–orbit coupling, with no atom moved."], "caution": "Some of these results are doubtful; see the notes after them.", "structure": {"cell": {"a": 5.818, "c": 11.288}, "sites": [["Cd", "2a", 0, 0, 0], ["Zn", "2c", 0, 0.5, 0.25], ["Ge", "2b", 0, 0, 0.5], ["Ge", "2d", 0, 0.5, 0.75], ["As", "8g", 0.2352, 0.2385, 0.6299]], "relaxed_in": "r²SCAN", "starting_structure": "a calculated one from the Open Quantum Materials Database"}, "values": {"r²SCAN_gap_without_the_coupling_eV": 0.32, "r²SCAN_gap_with_the_coupling_eV": 0.25, "valence_top_at": "Γ", "conduction_bottom_at": "Γ", "valence_split_off_energy_eV": 0.31, "valence_spin_splitting_meV": 2, "valence_spin_splitting_coefficient_α_eV_Å": 0.24, "conduction_spin_splitting_meV": 0, "conduction_spin_splitting_coefficient_α_eV_Å": "under 0.05"}, "ground_state": {"method": "r²SCAN", "program": "dft", "energy_above_hull_meV_per_atom": 10, "magnetic_order": "none"}, "notes_on_the_results": {"notes": ["In so narrow a gap the coupling may have inverted the bands, which this calculation doesn't check.", "r²SCAN's gap with the coupling, 0.25 eV, is well under HSE06's with spin–orbit coupling, 0.62, which can make the spin splittings many times too large.", "Without the coupling, the valence edge at Γ has three levels within 80 meV. With it, the second pair of levels there lies 54 meV lower than the first, and the third 340 meV lower. That fits one threefold level which the crystal field has split, with a split-off energy of 307 meV, though the levels' orbitals weren't examined.", "Without the coupling, the conduction edge isn't a threefold level that lies clear of the other bands, so it gets no split-off energy.", "Spins at the valence edge: the band's two branches lie 2.2 meV apart. The edge lies 0.004 Å⁻¹ from Γ, where time reversal makes them meet, and under 1 meV higher than the band there. Near Γ they part by 2αk, with a linear coefficient α of 0.24 eV Å across [0 0 1] and next to nothing along it. The spins turn the opposite way to k as k goes round the point, in Dresselhaus's pattern. Their component along any one axis makes up at most 50% of their squared length, with each direction of k weighted by its splitting squared.", "Spins at the conduction edge: the band's two branches lie within 1 meV of each other. Near Γ they have no splitting that is linear in k, or one with a coefficient under 0.05 eV Å.", "The remaining notes are on the crystal's structure and ground state.", "In r²SCAN, a gap as narrow as this crystal's is often half the real one, or less."]}, "run_times": {"this_property": ["r²SCAN+SOC single point with band energies (8 atoms, 75 k-points, with a search for the band edges): 47 s on 16 vCPUs (AMD EPYC)."]}}